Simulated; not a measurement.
{"title": "Cl* + H* → HCl(g), at the two atoms of one dimer (Si–Cl and Si–H) on otherwise H-covered Si₀.₂₅Ge₀.₇₅(001)-2×1, strained to the lattice of Si (−3.0%)", "sort": "recombinative desorption", "process": "epitaxy on Si₀.₂₅Ge₀.₇₅ from the vapour, or its doping, pretreatment or contamination", "equation": "Cl* + H* → HCl(g)", "surface": "H-covered Si₀.₂₅Ge₀.₇₅(001)-2×1, strained to the lattice of Si (−3.0%): rows of dimers, eight to a cell. Each dangling bond bears H, except at the reacting site. The site is the two atoms of one dimer (Si and Si), of which the first bears Cl and the second H. In the equation, * marks a group on the surface.", "series": [{"series": "recombinative desorption, as the crystal changes (reaction: Cl* + H* → HCl(g); face: (001)-2×1; cover of the other sites: H; strain: that of growth on Si; at the two atoms of one dimer (Si–Cl and Si–H))", "what_changes": "the crystal", "here": "Si₀.₂₅Ge₀.₇₅"}, {"series": "recombinative desorption, as the strain changes (reaction: Cl* + H* → HCl(g); crystal: Si₀.₂₅Ge₀.₇₅; face: (001)-2×1; cover of the other sites: H; at the two atoms of one dimer (Si–Cl and Si–H))", "what_changes": "the strain", "here": "that of growth on Si"}, {"series": "recombinative desorption, as the reaction changes (crystal: Si₀.₂₅Ge₀.₇₅; face: (001)-2×1; cover of the other sites: H; site: the two atoms of one dimer; strain: that of growth on Si)", "what_changes": "the reaction", "here": "Cl* + H* → HCl(g), at the two atoms of one dimer (Si–Cl and Si–H)"}, {"series": "recombinative desorption, as the cover of the other sites changes (reaction: Cl* + H* → HCl(g); crystal: Si₀.₂₅Ge₀.₇₅; face: (001)-2×1; strain: that of growth on Si; at the two atoms of one dimer (Si–Cl and Si–H))", "what_changes": "the cover of the other sites", "here": "H"}, {"series": "recombinative desorption, as the site changes (reaction: Cl* + H* → HCl(g); crystal: Si₀.₂₅Ge₀.₇₅; face: (001)-2×1; cover of the other sites: H; strain: that of growth on Si)", "what_changes": "the site", "here": "at the two atoms of one dimer (Si–Cl and Si–H)"}], "method": {"slab": "The slab has 7 atomic layers, and was built, before its strain, at the weighted mean of the r²SCAN+rVV10 lattice constants of Si and Ge. Its atoms are in one fixed random arrangement, apart from the site's, and other arrangements would give other values. Its lowest two layers are held, as is the underside's ending of H. The top's reconstruction and cover were chosen, and weren't tested against others. For this record DFT relaxed all but the 64 held atoms of the slab's 160 (Ge₈₃Si₂₉H₄₇Cl), in a periodic cell of 15.37 by 15.37 Å at 90° (2.36 nm²) that is 25 Å high.", "dft": "Plane-wave PAW DFT in our DFT code, with a cutoff of 510 eV (around which the plane waves fade out), the single k-point (0.25, 0.25), Gaussian smearing of 0.02 eV and a dipole correction. Each gas is one molecule in a box, at the same cutoff. Structures were converged on r²SCAN+rVV10's own forces, to 0.03 eV/Å unless a doubt says otherwise, by our optimiser, in which a learned potential only chooses the next point. Each energy is then a single point with a search for lower electronic states, magnetic ones included. The values in HSE06-D3(BJ), rev-vdW-DF2 and RPBE are such single points on r²SCAN+rVV10's structures, and not those methods' own minima or saddles. RPBE has no dispersion term, so can put a state that dispersion binds, as it does a large adsorbed molecule, far too high.", "search": "Paths were searched with the potential PET-MAD (PET-MAD-S 1.6, learned from r²SCAN without spin), with D3(BJ) added. From 3 choices of reacting atoms it relaxed 95 poses with the bonds half made, tried to climb from 3 of them to saddles, and drove the bonds from 10 other starts, and found 12 paths, repeats included. 2 of the lowest paths were then tried in DFT. The record gives one that runs downhill from the gas if there is one, and otherwise the lowest, preferring those without side reactions. A lower path, or another reaction altogether, may exist.", "clusters": "A value “on a cluster” is the slab's in HSE06-D3(BJ), plus the named method's less HSE06-D3(BJ)'s on H13ClGe6Si3, which is cut from each structure around the reacting atoms, with H on its 12 cut bonds. A gas is its own cluster. Those runs are our DFT code's, all-electron and scalar-relativistic, with the functionals in x2c-TZVPPall with added diffuse functions, and with no counterpoise correction. Whatever the cluster leaves out, such as most of a molecule's binding by dispersion, stays the hybrid's. As a test of the cut, the change from r²SCAN+rVV10 to HSE06-D3(BJ) in the reaction energy differs by 0.01 eV between cluster and slab, or 0% of that value.", "zero_point_terms": "They are harmonic, from the vibrations of 8 atoms at and around the reacting bonds, with all the others held. Each is for r²SCAN+rVV10's own states, and needn't suit a method whose value is between others."}, "known_errors": ["This sort of step missed our check against measurements. Against 6 measured barriers to the desorption of H₂ from Si, Ge and diamond, and of HCl and HBr from Ge, with zero-point terms added and the lowest of our mechanisms for each, r²SCAN+rVV10 was off by 0.33 eV on average (15% of their mean size), and too high in 4. On the same structures the error was 0.34 eV (15%) in HSE06-D3(BJ), 0.43 eV (19%) in rev-vdW-DF2, 0.49 eV (21%) in RPBE. Of 8 differences over 0.3 eV between those cases, r²SCAN+rVV10 had the right sign in 8, and was off by 0.63 eV (39%) on average. Most of the references rest on desorption peaks with an assumed prefactor, and are uncertain by about 15%. The largest misses, on diamond, are each for one mechanism. ", "In 94 random steps of this kind, a second search with two to four times the tries found a path more than 0.1 eV lower, or one with no barrier, in 6, where barriers averaged 1.0 eV. Six slower ones hadn't ended, and neither search can find a mechanism that wasn't among its routes.", "On our structures, mostly of non-metals, VASP's single points repeated 133 of r²SCAN+rVV10's barriers to 0.008 eV on average (1% of their mean size), and 159 reaction energies to 0.012 eV (1%). A finer k-mesh moved such values by under 0.01 eV on average (under 1%), and by 0.17 eV at most.", "Energies are electronic ones, extrapolated to no smearing, with no zero-point, thermal or entropy terms and no spin–orbit coupling. They hold for this slab and coverage, and the slab's size wasn't varied for this case."], "reacting_bonds": {"site_and_mechanism": "the two groups join and leave", "bonds_to_form": ["Cl160–H159"], "bonds_to_break": ["Si12–H159"], "bonds_free_to_break_or_stay": ["Si11–Cl160"]}, "outcome": "No saddle was found. The atoms were dragged into the product's bonding, and fell out of it when they were let go. So as far as it was followed, the step needs only the rise to the products apart. The rest of the way to the gas wasn't calculated.", "values": [{"quantity": "rise with no saddle", "definition": "The energy of the products apart less that of the surface before the step. r²SCAN+rVV10 found no saddle on the way. The other methods didn't test for one.", "eV": {"r²SCAN+rVV10": 3.03, "HSE06-D3(BJ)": 2.98, "rev-vdW-DF2": 2.69, "RPBE": 2.38, "ωB97M-V on a cluster": 3.09}, "agreement": "The slab's 3 methods with dispersion span 0.34 eV, or 11% of r²SCAN+rVV10's value.", "zero_point_term_to_add_eV": {"r²SCAN+rVV10": -0.08}}, {"quantity": "reaction energy", "definition": "The energy of the products apart less that of the surface before the step. It's negative where the step releases energy. The surface after is the lowest of 3 relaxed forms.", "eV": {"r²SCAN+rVV10": 3.03, "HSE06-D3(BJ)": 2.98, "rev-vdW-DF2": 2.69, "RPBE": 2.38, "ωB97M-V on a cluster": 3.09}, "agreement": "The slab's 3 methods with dispersion agree on the sign, and span 0.34 eV, or 11% of r²SCAN+rVV10's value. RPBE, without dispersion, has the same sign as r²SCAN+rVV10.", "zero_point_term_to_add_eV": {"r²SCAN+rVV10": -0.08}}], "notes": ["HSE06-D3(BJ)'s values, and those on a cluster that build on them, are less sure, since the program warned of the surface after the step (dispersion reference change)."], "states": {"about": "All of these are r²SCAN+rVV10's, unless a key names another method. An atom's number is its place in the cell, and a bonded neighbour is any atom within about 1.3 times the sum of the covalent radii, which at a saddle can be a mere contact. Energies count from the surface before the step, with any arriving gas far away. Stiff vibrations are the harmonic ones above 1300 cm⁻¹, of the atoms around the reacting bonds alone. Bader's charges are left out where their basins were doubtful, and on a slab with covalent bonds between like atoms, where their signs can mislead. Löwdin's are on another scale, and are too positive by the electrons that their orbitals miss, as their mean shows. A slab's gap and edges are those of the whole thin slab at its k-points, surface states and underside included, so they aren't the material's own. Those points omit Γ, so they can overstate even the slab's gap, and serve only to compare states. Where a molecule has no bound empty level, its LUMO is a state of its box. The dipole is the whole cell's, and is positive where its positive end is on top.", "in_order": [{"state": "the surface before the step", "is": "a minimum", "energy_eV": 0.0, "lengths_Å": {"Cl160–H159": 3.74, "Si12–H159": 1.49, "Si11–Cl160": 2.08}, "stiff_vibrations_per_cm": [2167], "bonded_neighbours_Å": {"Si11": "Cl160 2.08, Ge23 2.37, Ge27 2.38, Si12 2.39", "Si12": "H159 1.49, Ge24 2.37, Ge28 2.37, Si11 2.39", "H159": "Si12 1.49", "Cl160": "Si11 2.08"}, "loewdin_charges_e": {"Si11": 0.41, "Si12": 0.19, "H159": -0.04, "Cl160": -0.24, "mean of all atoms": 0.03}, "gap_eV": {"r²SCAN+rVV10": 1.79, "HSE06-D3(BJ)": 2.2}, "band_edges_from_the_vacuum_eV": {"r²SCAN+rVV10": {"highest_filled": -5.06, "lowest_empty": -3.27}, "HSE06-D3(BJ)": {"highest_filled": -5.26, "lowest_empty": -3.06}}, "dipole_e_Å": 0.12}, {"state": "the path's start", "is": "a minimum", "energy_eV": 0.0, "lengths_Å": {"Cl160–H159": 3.74, "Si12–H159": 1.49, "Si11–Cl160": 2.08}}, {"state": "the path's end", "is": "no minimum, but the point to which the atoms were dragged", "energy_eV": 2.88, "lengths_Å": {"Cl160–H159": 1.28, "Si12–H159": 3.34, "Si11–Cl160": 4.27}}, {"state": "the surface after the step", "is": "a minimum", "bonded_neighbours_Å": {"Si11": "Si12 2.32, Ge23 2.35, Ge27 2.36", "Si12": "Si11 2.32, Ge24 2.41, Ge28 2.42"}, "loewdin_charges_e": {"Si11": 0.28, "Si12": -0.09, "mean of all atoms": 0.03}, "gap_eV": {"r²SCAN+rVV10": 1.17, "HSE06-D3(BJ)": 1.56}, "band_edges_from_the_vacuum_eV": {"r²SCAN+rVV10": {"highest_filled": -4.99, "lowest_empty": -3.82}, "HSE06-D3(BJ)": {"highest_filled": -5.17, "lowest_empty": -3.62}}, "dipole_e_Å": 0.17}, {"state": "the leaving gas", "is": "a molecule of HCl", "lengths_Å": {"Cl160–H159": 1.28}, "stiff_vibrations_per_cm": [2970], "bonded_neighbours_Å": {"H159": "Cl160 1.28", "Cl160": "H159 1.28"}, "loewdin_charges_e": {"H159": 0.28, "Cl160": -0.19, "mean of all atoms": 0.05}, "homo_lumo_gap_eV": {"r²SCAN+rVV10": 7.77, "HSE06-D3(BJ)": 8.29}}]}, "structures": {"about": "Positions in Å of the reacting groups and the atoms that hold them, with the vacuum along +z. The slab is periodic in its plane, so two bonded atoms may be printed a cell apart. The minima and saddles are r²SCAN+rVV10's.", "the path's start": "Si11 8.44 7.73 15.43; Si12 10.84 7.72 15.46; Ge23 7.80 5.78 14.24; Ge24 11.47 5.79 14.24; Ge27 7.82 9.64 14.16; Ge28 11.43 9.60 14.15; H159 11.37 7.77 16.85; Cl160 7.66 7.80 17.36", "the surface after the step": "Si11 8.82 7.71 15.03; Si12 11.02 7.73 15.75; Ge23 7.79 5.74 14.27; Ge24 11.46 5.86 14.29; Ge27 7.81 9.66 14.17; Ge28 11.41 9.54 14.20"}, "run_times": ["relaxations with the learned potential PET-MAD and D3(BJ) (160 atoms): 32 s on 8 vCPUs (AMD EPYC).", "search for the step's paths with the learned potential PET-MAD and D3(BJ) (160 atoms): 1,841 s on 16 vCPUs (Intel Xeon).", "r²SCAN+rVV10 relaxation in our DFT code, with the learned potential PET-MAD choosing the steps, 4 runs (158 to 160 atoms): 83 to 184 s each on 16 vCPUs (AMD EPYC, AMD EPYC 9755, Intel Xeon).", "r²SCAN+rVV10 single point in our DFT code, with a search for lower electronic states, 7 runs (158 to 160 atoms): 195 to 749 s each on 16 vCPUs (AMD EPYC, Intel Xeon).", "r²SCAN+rVV10 search for saddles and their ends in our DFT code, with the learned potential PET-MAD choosing the steps (160 atoms): 20,170 s on 16 vCPUs (Intel Xeon).", "r²SCAN+rVV10 relaxation of a molecule in our DFT code, with the learned potential PET-MAD choosing the steps (2 atoms): 34 s on 8 vCPUs (Intel Xeon).", "r²SCAN+rVV10 single point of a molecule in our DFT code, with a search for lower electronic states (2 atoms): 22 s on 8 vCPUs (AMD EPYC).", "rev-vdW-DF2 single point of a molecule in our DFT code, with a search for lower electronic states (2 atoms): 15 s on 8 vCPUs (AMD EPYC).", "RPBE single point of a molecule in our DFT code, with a search for lower electronic states (2 atoms): 10 s on 8 vCPUs (AMD EPYC).", "HSE06-D3(BJ) single point of a molecule in our DFT code, with a search for lower electronic states (2 atoms): 18 s on 8 vCPUs (AMD EPYC).", "rev-vdW-DF2 single point in our DFT code, with a search for lower electronic states, 2 runs (158 to 160 atoms): 251 to 669 s each on 16 vCPUs (AMD EPYC, Intel Xeon).", "RPBE single point in our DFT code, with a search for lower electronic states, 2 runs (158 to 160 atoms): 170 to 226 s each on 16 vCPUs (Intel Xeon).", "HSE06-D3(BJ) single point in our DFT code, with a search for lower electronic states, 2 runs (158 to 160 atoms): 33 to 47 s each on one H100.", "r²SCAN+rVV10 force constants by finite differences in our DFT code, 2 runs (158 to 160 atoms): 912 to 3,047 s each on 16 vCPUs (Intel Xeon).", "r²SCAN+rVV10 force constants by finite differences in our DFT code (2 atoms): 33 s on 8 vCPUs (AMD EPYC).", "single points of a molecule or a capped cluster in HSE06-D3(BJ), ωB97M-V, r²SCAN+rVV10, in a triple-zeta basis, in our DFT code, 3 runs (2 to 23 atoms): 5 to 54 s each on 8 vCPUs (AMD EPYC)."]}